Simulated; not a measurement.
{"formula": "Ti3Pt2Ga4", "space_group": "C2/m", "property": "relaxed structure and formation energy", "method": {"name": "r²SCAN", "program": "dft", "known_error": "On alloys and other crystals with few anions or none in our tests, it missed measured formation enthalpies by 0.05 eV per atom and volumes by 1.5% on average. Its competing phases and elements may have used any of our builds. Put on one zero, their energies agreed within 0.13 meV per atom in nine of ten, but about one magnetic run in fifty ended in another state."}, "notes": ["A learned potential took the relaxation's first steps, and DFT finished it. No distortion of lower symmetry was looked for, except any that an order of spins or orbitals brings, so the crystal may be unstable against one.", "The values with spin–orbit coupling rest on a further run, with no atom moved and the spins started along c. All the others leave it out.", "The hull is built from a list of measured and predicted phases of these elements, in the same method. Most of those were relaxed by a learned potential and then loosely by DFT, which in a few left the potential's cell as it was.", "In our tests the cohesive energies of 22 transition metals missed by 0.4 eV per atom on average, and a compound carries its elements' errors in proportion.", "The states at the Fermi level are averaged over about 0.1 eV.", "A label such as Ti1 counts that element's sites, in the structure's order.", "The formation energy is relative to ω-Ti (lower in r²SCAN than its usual form), fcc Pt and α-Ga.", "Our list of phases has no other structure of this formula, so none was compared.", "r²SCAN can give a metal moments that are too large, or that the real one lacks, and can choose the wrong order."], "structure": {"cell": {"a": 9.348, "b": 4.315, "c": 8.092, "beta": 120.97}, "sites": [["Ti", "2a", 0, 0, 0], ["Ti", "4i", 0.3374, 0, 0.329], ["Pt", "4i", 0.3896, 0, 0.7259], ["Ga", "4i", 0.0859, 0, 0.4195], ["Ga", "4i", 0.3059, 0, 0.9751]], "relaxed_in": "r²SCAN", "before_relaxation": {"source": "a calculated one from the Alexandria database", "space_group": "C2/m", "cell": {"a": 9.422, "b": 4.353, "c": 8.136, "beta": 121.47}, "sites": [["Ti", "2a", 0, 0, 0], ["Ti", "4i", 0.3359, 0, 0.3274], ["Pt", "4i", 0.3905, 0, 0.7257], ["Ga", "4i", 0.0833, 0, 0.4167], ["Ga", "4i", 0.3029, 0, 0.9708]]}}, "values": {"formation_energy_eV_per_atom": -0.753, "energy_above_hull_meV_per_atom": 14, "cohesive_energy_eV_per_atom": 4.84, "band_gap_eV": 0.0, "states_at_fermi_level_per_eV_per_atom": 0.35, "unenhanced_sommerfeld_coefficient_mJ_per_K2_per_mol_of_atoms": 0.82, "density_g_per_cm3": 9.64, "volume_Å3_per_atom": 15.55, "magnetic_order": "ferromagnetic", "kind_of_order_is_decided_in_this_method": true, "net_moment_μB_per_formula_unit": 0.34, "formation_energy_with_spin_orbit_eV_per_atom": -0.749, "band_gap_with_spin_orbit_eV": 0.0, "states_at_fermi_level_with_spin_orbit_per_eV_per_atom": 0.36, "dimensions_of_bonding": 3, "is_polar": false, "nearest_neighbours_Å": {"Pt–Ga": 2.51, "Ti–Ga": 2.72}, "neighbours": {"Ti1": "8 Ga (4 at 2.76, 2 at 2.97 and 2 at 3.06 Å), 4 Pt at 2.88 Å and 2 Ti at 2.90 Å", "Ti2": "8 Ga at 2.72 to 3.02 Å, 4 Pt (1 at 2.81, 2 at 2.90 and 1 at 2.99 Å) and 2 Ti at 2.87 and 2.90 Å", "Pt": "5 Ga at 2.51 to 2.64 Å and 6 Ti at 2.81 to 2.99 Å", "Ga1": "3 Pt (2 at 2.52 and 1 at 2.64 Å), 1 Ga at 2.54 Å and 6 Ti at 2.79 to 3.06 Å", "Ga2": "2 Pt at 2.51 and 2.62 Å, 2 Ga at 2.52 Å and 6 Ti at 2.72 to 3.02 Å"}, "shortest_distances_of_other_pairs_Å": {"Pt–Pt": 3.81}, "lowest_mixture_of_other_formulas": [{"formula": "TiPtGa", "space_group": "P-62c", "share_of_atoms": 0.667, "formation_energy_eV_per_atom": -0.909, "structure_is_by_analogy": true}, {"formula": "TiGa2", "space_group": "I4_1/amd", "share_of_atoms": 0.333, "formation_energy_eV_per_atom": -0.483, "structure_is_from": "the Materials Project"}], "energy_above_that_mixture_meV_per_atom": 14}, "notes_on_the_results": {"notes": ["The relaxed crystal is itself among the listed phases, one from Alexandria."]}, "run_times": {"relaxation_and_ground_state": ["The learned potential PET-MAD, first guess at the structure, which DFT may not use (9 atoms): 9 s on 4 vCPUs (Intel Xeon).", "r²SCAN single point, 2 runs (9 atoms): 12 s (240 k-points, light settings) and 13 s (72 k-points, spin-polarised) on 4 vCPUs (AMD EPYC).", "r²SCAN single point, 10 runs (spin-polarised): from 8 s (9 atoms, 240 k-points, light settings) to 59 s (18 atoms, 360 k-points) on 16 vCPUs (AMD EPYC), summing to 4.1 min.", "r²SCAN relaxation, 2 runs (spin-polarised): 26 s (9 atoms, 288 k-points, 6 steps) and 40 s (18 atoms, 140 k-points, 5 steps) on 16 vCPUs (AMD EPYC).", "r²SCAN single point with band energies (9 atoms, 720 k-points, bands at 436 k-points, spin-polarised): 42 s on 16 vCPUs (AMD EPYC).", "r²SCAN single point with density of states (9 atoms, 162 k-points, 1,296-point k-mesh for the density of states, spin-polarised): 16 s on 16 vCPUs (AMD EPYC).", "r²SCAN+SOC single point with density of states (9 atoms, 162 k-points, 1,296-point k-mesh for the density of states): 61 s on 16 vCPUs (AMD EPYC).", "Together these used 1.9 vCPU-hours."]}}